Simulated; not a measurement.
{"formula": "Zr2ON2", "space_group": "P1", "property": "relaxed structure and formation energy", "method": {"name": "r²SCAN", "program": "dft", "known_error": "On compounds other than oxides and halides in our tests, it missed measured formation enthalpies by 0.06 eV per atom and volumes by 1.6% on average. Its competing phases and elements may have used any of our builds. Put on one zero, their energies agreed within 0.13 meV per atom in nine of ten, but about one magnetic run in fifty ended in another state."}, "notes": ["A learned potential took the relaxation's first steps, and DFT finished it. No distortion of lower symmetry was looked for, except any that an order of spins or orbitals brings, so the crystal may be unstable against one.", "The hull is built from a list of measured and predicted phases of these elements, in the same method. Most of those were relaxed by a learned potential and then loosely by DFT, which in a few left the potential's cell as it was.", "In our tests the cohesive energies of 22 transition metals missed by 0.4 eV per atom on average, and a compound carries its elements' errors in proportion.", "A label such as Zr1 counts that element's sites, in the structure's order.", "The formation energy is relative to ω-Zr (lower in r²SCAN than its usual form), O₂ molecules and N₂ molecules.", "The gap in r²SCAN is typically 20 to 30% too narrow, by our tests."], "values": {"formation_energy_eV_per_atom": -2.399, "energy_above_hull_meV_per_atom": 6, "cohesive_energy_eV_per_atom": 7.16, "band_gap_eV": 2.05, "gap_is_direct": false, "least_direct_gap_eV": 2.16, "density_g_per_cm3": 5.76, "volume_Å3_per_atom": 13.05, "magnetic_order": "none", "dimensions_of_bonding": 3, "is_polar": true, "nearest_neighbours_Å": {"Zr–N": 2.08, "Zr–O": 2.11}, "neighbours": {"Zr1, Zr2 and Zr13": "4 N at 2.12 to 2.23 Å and 2 O at 2.17 to 2.28 Å", "Zr3, Zr6, Zr10, Zr15 and Zr16": "5 N at 2.12 to 2.28 Å and 1 O at 2.22 to 2.36 Å", "Zr4, Zr9 and Zr11": "3 O at 2.11 to 2.24 Å and 3 N at 2.08 to 2.22 Å", "Zr5, Zr7 and Zr12": "4 N at 2.10 to 2.20 Å and 2 O at 2.24 to 2.36 Å", "Zr8": "3 N (1 at 2.08, 1 at 2.17 and 1 at 2.18 Å) and 3 O (1 at 2.17, 1 at 2.18 and 1 at 2.25 Å)", "Zr14": "3 N (1 at 2.10, 1 at 2.12 and 1 at 2.14 Å) and 3 O (1 at 2.21 and 2 at 2.24 Å) [ZrN₃O₃ octahedron, angles 79 to 104°]", "O1, O2, O3, O4, O5, O6, O7 and O8": "4 Zr at 2.11 to 2.36 Å", "N1, N2, N3, N5, N6, N8, N9, N10, N11, N12, N13, N14, N15 and N16": "4 Zr at 2.08 to 2.28 Å", "N4 and N7": "4 Zr at 2.12 to 2.26 Å"}, "shortest_distances_of_other_pairs_Å": {"Zr–Zr": 3.25}, "lowest_mixture_of_other_formulas": [{"formula": "Zr3O3N2", "space_group": "Cm", "share_of_atoms": 0.533, "formation_energy_eV_per_atom": -2.903, "structure_is_from": "the Materials Project"}, {"formula": "Zr3N4", "space_group": "Pnma", "share_of_atoms": 0.467, "formation_energy_eV_per_atom": -1.806, "structure_is_from": "the Materials Project"}], "energy_above_that_mixture_meV_per_atom": -8}, "structure": {"cell": {"a": 8.763, "b": 8.788, "c": 8.795, "alpha": 109.5, "beta": 109.29, "gamma": 109.51}, "sites": [["Zr", "1a", 0, 0, 0], ["Zr", "1a", 0.002, 0.4952, 0.5029], ["Zr", "1a", 0.0399, 0.7778, 0.3291], ["Zr", "1a", 0.2203, 0.7395, 0.0376], ["Zr", "1a", 0.2459, 0.0341, 0.7829], ["Zr", "1a", 0.2531, 0.5277, 0.2779], ["Zr", "1a", 0.2827, 0.3107, 0.5378], ["Zr", "1a", 0.4676, 0.288, 0.2529], ["Zr", "1a", 0.4974, 0.0606, 0.5712], ["Zr", "1a", 0.5077, 0.5575, 0.0726], ["Zr", "1a", 0.5465, 0.7755, 0.821], ["Zr", "1a", 0.7257, 0.2509, 0.0369], ["Zr", "1a", 0.7554, 0.5294, 0.7891], ["Zr", "1a", 0.7674, 0.029, 0.2883], ["Zr", "1a", 0.7925, 0.8126, 0.5381], ["Zr", "1a", 0.9731, 0.2874, 0.7567], ["O", "1a", 0.2639, 0.9915, 0.024], ["O", "1a", 0.2871, 0.581, 0.5633], ["O", "1a", 0.4755, 0.9743, 0.7674], ["O", "1a", 0.4808, 0.8088, 0.0516], ["O", "1a", 0.5341, 0.2907, 0.5153], ["O", "1a", 0.7087, 0.0187, 0.5115], ["O", "1a", 0.7177, 0.2673, 0.3068], ["O", "1a", 0.9828, 0.7674, 0.058], ["N", "1a", 0.0173, 0.7601, 0.562], ["N", "1a", 0.0239, 0.2574, 0.5221], ["N", "1a", 0.0281, 0.0765, 0.8017], ["N", "1a", 0.2131, 0.2559, 0.258], ["N", "1a", 0.2237, 0.4871, 0.0161], ["N", "1a", 0.2514, 0.0681, 0.5553], ["N", "1a", 0.3017, 0.8035, 0.3201], ["N", "1a", 0.4954, 0.2976, 0.0183], ["N", "1a", 0.5122, 0.5191, 0.8178], ["N", "1a", 0.5281, 0.5617, 0.3354], ["N", "1a", 0.742, 0.7558, 0.7438], ["N", "1a", 0.7595, 0.2963, 0.8268], ["N", "1a", 0.7892, 0.7943, 0.2727], ["N", "1a", 0.7936, 0.0396, 0.0587], ["N", "1a", 0.9803, 0.494, 0.2456], ["N", "1a", 0.9938, 0.5454, 0.757]], "relaxed_in": "r²SCAN", "before_relaxation": {"source": "a calculated one from the Materials Project", "space_group": "P1", "cell": {"a": 8.767, "b": 8.792, "c": 8.799, "alpha": 109.49, "beta": 109.3, "gamma": 109.51}, "sites": [["Zr", "1a", 0, 0, 0], ["Zr", "1a", 0.0019, 0.495, 0.5025], ["Zr", "1a", 0.0396, 0.7776, 0.3287], ["Zr", "1a", 0.2202, 0.7394, 0.0373], ["Zr", "1a", 0.2458, 0.0336, 0.7828], ["Zr", "1a", 0.2533, 0.5279, 0.2779], ["Zr", "1a", 0.2825, 0.3105, 0.5376], ["Zr", "1a", 0.4674, 0.2879, 0.2526], ["Zr", "1a", 0.4973, 0.0606, 0.571], ["Zr", "1a", 0.5076, 0.5573, 0.0723], ["Zr", "1a", 0.5465, 0.7753, 0.8208], ["Zr", "1a", 0.7256, 0.2507, 0.0366], ["Zr", "1a", 0.7553, 0.5293, 0.7885], ["Zr", "1a", 0.7669, 0.0287, 0.2881], ["Zr", "1a", 0.7924, 0.8126, 0.5379], ["Zr", "1a", 0.973, 0.2873, 0.7566], ["O", "1a", 0.2637, 0.9913, 0.024], ["O", "1a", 0.287, 0.5808, 0.5632], ["O", "1a", 0.4756, 0.9744, 0.7674], ["O", "1a", 0.4806, 0.8084, 0.0512], ["O", "1a", 0.5337, 0.2905, 0.5149], ["O", "1a", 0.7086, 0.0188, 0.5115], ["O", "1a", 0.7175, 0.2672, 0.3063], ["O", "1a", 0.9826, 0.767, 0.0577], ["N", "1a", 0.0171, 0.7597, 0.5617], ["N", "1a", 0.0236, 0.257, 0.5217], ["N", "1a", 0.028, 0.0764, 0.8016], ["N", "1a", 0.213, 0.2559, 0.2577], ["N", "1a", 0.2236, 0.4869, 0.0159], ["N", "1a", 0.2512, 0.068, 0.5553], ["N", "1a", 0.3015, 0.8035, 0.3199], ["N", "1a", 0.4952, 0.2974, 0.018], ["N", "1a", 0.5122, 0.519, 0.8176], ["N", "1a", 0.5282, 0.5617, 0.3353], ["N", "1a", 0.742, 0.7557, 0.7436], ["N", "1a", 0.7593, 0.2964, 0.8266], ["N", "1a", 0.7891, 0.7943, 0.2726], ["N", "1a", 0.7934, 0.0394, 0.0585], ["N", "1a", 0.9802, 0.4938, 0.2453], ["N", "1a", 0.9937, 0.5451, 0.7566]]}}, "notes_on_the_results": {"notes": ["Through its 1 to 3 O and 3 to 5 N, each Zr shares edges with 6 Zr, and corners with 6 Zr (Zr–N/O–Zr 119 to 131°).", "The crystal lies 6 meV per atom above another structure of this formula, one from the Materials Project in space group P1 too but with its atoms arranged differently. That structure has a formation energy of −2.404 eV per atom and 13.1 Å³ per atom, and is listed with 40 atoms in its primitive cell. On its own mesh of k-points, that structure's gap is 2.1 eV in r²SCAN.", "No moments survive from a start with parallel spins.", "The band gap is indirect, from the zone-boundary point k = (0.5, −0.5, 0.5) to Γ. The least direct gap lies at Γ. Here k is in the reciprocal axes of the conventional cell."]}, "run_times": {"relaxation_and_ground_state": ["The learned potential PET-MAD, first guess at the structure, which DFT may not use (40 atoms): 14 s on 4 vCPUs (AMD EPYC).", "r²SCAN single point, 2 runs (40 atoms): 34 s (96 k-points) and 41 s (3×3×3 k-mesh, spin-polarised) on 16 vCPUs.", "r²SCAN relaxation (40 atoms, 3×3×3 k-mesh, 7 steps): 25 s on 16 vCPUs (AMD EPYC).", "r²SCAN single point with band energies, 2 runs (40 atoms, 3×3×3 k-mesh): 29 s (bands at 29 k-points) and 36 s (bands at 120 k-points) on 16 vCPUs.", "Together these used 45 vCPU-minutes."]}}